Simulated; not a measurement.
{"film": "Cu", "face": "Cu(111)", "precursor": "[CuCl]3", "co_reactants": ["NH3"], "about": "A calculated cycle of thermal atomic layer deposition (ALD), in growth on one face of the film itself, so it says nothing of nucleation on another material. Its values are calculated, and use a measurement only where they say so. The precursor and the process may never have been tried, and volatility wasn't calculated. * marks an adsorbed species, (g) a gas and (s) a solid. Formulas show which atoms are joined, and no multiple bonds.", "caveat": "In rev-vdW-DF2's tests of this slab with Cl, CO and an adatom, a finer k-mesh than the energies' moved an energy of adsorption by up to 0.02 eV (1.4%), a wider cell (where the site was the same) by 0.03 eV (2.2%), and more held layers by 0.04 eV (3.0%), where the percentages are of those energies' mean size.", "series": ["Thermal ALD on Cu(111) with NH3, in which the metal's precursor changes", "Thermal ALD on Cu(111) from [CuCl]3, in which the co-reactant changes", "Thermal ALD from [CuCl]3 and NH3, in which the film or its face changes"], "conditions": "[CuCl]3 at 10 Pa for 2 s, then NH3 at 100 Pa for 10 s, each followed by 5 s in vacuum. Single CuCl units are in equilibrium with larger molecules, which are taken to land as such units with no barrier.", "method": {"slab": "The slab was cut from the crystal at rev-vdW-DF2's lattice (a = 3.608 Å), and is 6.2 Å thick, with its lowest 50% of atoms held.", "dft": "Plane-wave PAW DFT in our DFT code. Each adsorbed fragment and each step was calculated alone on a slab about 11 to 14 Å wide. Learned potentials proposed poses and paths, and rev-vdW-DF2 gave the structures and the adsorbates' harmonic vibrations. r²SCAN+rVV10, optB88-vdW and RPBE are single points on those. optB88-vdW is close kin to rev-vdW-DF2, so their agreement shows little. RPBE has no dispersion, and can leave a molecule unbound on those structures, which acts as a false barrier to its landing, so its kinetics means little for bulky precursors.", "network": "The steps were listed by rule: the loss of each ligand, the scissions of small fragments, chosen transfers of H and of ligands, and the ways to volatile products. A step outside that list may be faster. A metal complex or silane that any of our cycles doses is taken only in the pose in which it lands, even where a step makes it on the face. Some have a form that is lower by 0.2 to about 2 eV, so such a step can be far too slow.", "rates": "Harmonic transition-state theory, on the adsorbates' own modes less a saddle's lowest, with those under 50 cm⁻¹ raised to that, and ideal gases with their full entropy. There's no tunnelling, and equivalent paths count once. Diffusion and a molecule's landing in its adsorbed state are assumed to have no barrier. An atom joins or leaves a solid, with no barrier, as a bare adatom. On a flat face a lone one usually lies well above the solid, so the last ligand may leave more easily at a real step or island. A metal atom can also do so with one of the face's O, as at a kink, and in a further run with one halogen. Either can give etching, which may or may not be real. Where DFT's layers of a compound film's own elements, or of Al or Zn, gather into islands, atoms also pass straight between those and the solids, which can speed etching as well as growth, though a step's values are a lone adatom's. Other atoms first have to leave theirs.", "simulation": "Our own mean-field rate equations, with 15 sites a nm² and nothing fitted to measurements, ran from the clean face for up to 100 cycles. Residues can go on building up for thousands, so even a growth that isn't marked as still changing may later fall, or stop. By-products never return, one with a metal, Si or B but no C or H leaves no faster than its vapour pressure in that functional allows (where it isn't also a reactant, and the calculated solids and 100 Pa of O2 can make it up; RPBE's is often many powers of ten above the others', and can give false etching), and the face keeps its structure. In a cycle, residues stay on top and block the face, and a solid that their chemical potentials favour is only noted. The precursor was also run by itself, on the steps that all its cycles on this face share, and once more with its metal's carbides, nitrides, oxides and phosphides free to grow and one atomic layer of the film within reach. Any carbon of its own can also become graphite, with no barrier, in a third such run, and in no other. In those three its own O, and its N except on a nitride, are crowded as its other fragments are. No other solid has a surface of its own, so the model can miss the growth of an oxide that ends a real window. The cycles ended sooner only where they repeated exactly, or were very slow to integrate. Any others are marked as still changing if their deposit varied by over 5% plus 0.005 atoms a nm² in the last 30, unless they swing. A swing's mean can depend on the time steps. Bare foreign adatoms that are under 1e-20 a site name no solid, unless the face also holds islands of them, or bare carbon chains.", "crowding": "A fragment's binding weakens as in DFT's layers of it, or of one with the same two or more atoms other than H, and steeply beyond the densest, which a small cell can make too sharp for a large ligand. Any other, and NH3, is raised by the layer's spreading pressure times its van der Waals footprint, and if it's volatile by at most its binding. Any attraction in DFT's layers is left out, unless single atoms gather into islands. A gas with a calculated vapour pressure counts as volatile above 1e-4 Pa, a sharp switch that can itself start or stop the growth. Only this cycle's own layers lend their curves, so another cycle on this face may crowd the same fragment differently. A molecule that may lie on top of the layer takes almost no room, so one that evaporates slowly can pile up past a layer. A metal complex's saddle is raised as its reactants are, and any other by the mean of its two sides. There are no hydrogen bonds between unlike species, so NH3 and H2O are hindered too much. In 5678 of our rev-vdW-DF2 calculations of a fragment or a saddle in a layer of another, made after this rule was chosen, the mean rise was 0.52 eV, and 0.80 eV by this rule, whose mean error was 0.50 eV (77% of the rises' mean size). 40% of those layers were of O, CO, Cl or F, and 75% on pure metals. A full layer can jam, since a step's products need their whole size in it, which can give a false lack of growth. Growth can be very sensitive to those sizes: making one residue 7% smaller cut one cycle's a hundredfold, and giving fragments that differ only in H their own sizes, in place of one, moved some onsets by over 200 K, in several functionals alike. The model also assumes that H crowds only H, that bare metal atoms crowd only each other, that a co-reactant's own O, N, halogen, Si, B, Al or Zn species crowd only each other (but for O beside a halide or oxide precursor), and that all the rest crowd each other. In DFT's layers those groups do crowd each other. The assumption stands in for a real layer's defects and for reactions on top of it, so the groups' amounts can add up to more than a real face holds. One further run has a single group."}, "checks_against_measurements": ["This model missed our pass mark against published processes (70% of each outcome right, and temperatures within 50 K, better than guessing their median and 75% in order). So did an earlier version, whose cases guided its changes. It ran at its own doses, on flat faces, and is fitted to no case, but wasn't built blind to any. Growth counted, self-limited or not, at any temperature that the paper tried, unless one foreign solid stayed favoured. The figures are rev-vdW-DF2's. Its new cases are too few for a pass. Of 6 processes that grew the metal, it grew it in 3, but all of those are just old cases with one more dose. In 6 that grew an oxide or a nitride, it grew no metal, but nothing else either. For 7 precursors, its temperatures of decomposition were a mean 219 K from the published ones (42% of the absolute temperature; +162 K with its sign), or 120 K (23%; +40 K) if their carbon can become graphite, against 85 K for guessing their median. Many of the published ones are only upper bounds, and one is disputed. On the old cases, which are no test of the changes, it grew the metal in 19 of the 24 that did (RPBE in 4, and rev-vdW-DF2 in 2 if every adsorbate crowds every other), and wrongly in 3 of the 11 that didn't. It was off by 78 K (16%; +58 K) in 18 lowest reported temperatures of growth, against 47 K for guessing, and by 267 K (50%; +255 K) in 8 of decomposition, or 126 K (24%; +37 K) with graphite, against 86 K. Temperatures outside 50 to 650 °C count as those ends, and without graphite 9 of the 15 precursors didn't decompose below 650 °C. Most of the processes that grew the metal burn the ligands of Ru, Rh or Ir, and none confirms the model's growth from a chloride, or of a silicide or an aluminide.", "The model also missed our pass mark on published processes for Co, Cu, Ni, Pt, W and four nitrides, with no silicide or aluminide among them. They were listed beforehand, but the model was then changed after runs on closely related cycles, and a few weren't calculated. In rev-vdW-DF2 it grew the metal in 13 of 15 that did (7 if every adsorbate crowds every other, and 4 in RPBE), though two of those were only a Cu precursor's own decomposition. The count stayed at 13 until more of nitrogen's steps were added, which made it 14, but that came after these results had been seen, so the gain is no test. It grew the metal in just 2 of 12 more that had been set aside as poorer tests. It grew a conducting nitride in 2 of 10 that did, and only from 450 °C. Of 28 that gave an oxide, another nitride or nothing, it wrongly grew the conductor in 11 (4 with that crowding), and nothing in 14. With O₂ or O₃ as the only co-reactant, all 12 processes of Co, Cu, Ni and W really gave oxides, but it gave the metal in 7. It was off by a mean 122 K (23% of the absolute temperature; +89 K with its sign) in 11 lowest reported temperatures of growth, most of all on the nitrides, against 79 K for guessing their median. In 11 temperatures of decomposition, many only bounds and none on Cu or Ni, it was off by 264 K (51%; +264 K), or 135 K (26%; +84 K) with graphite, against 66 K. Those figures count as 650 °C the 2 that didn't grow below that, and the 7 that didn't decompose (1 with graphite).", "Against the tabulated enthalpies of 26 whole reactions of 12 precursors (halides, carbonyls and RuO₄), for each molecule of precursor, the mean absolute error was 1.57 eV (47% of the mean size) in rev-vdW-DF2, 1.59 (47%) in r²SCAN+rVV10, 1.94 (57%) in optB88-vdW and 1.76 (52%) in RPBE. Every one was too far uphill in every method, so the methods' spread doesn't show this error. VASP repeated three of them in all but RPBE, and was a further 0.05 to 0.36 eV uphill (2% to 13% of the error). In rev-vdW-DF2, 93 differences between them of over 0.3 eV (5.1 on average) were 15% off, and 95% had the right sign. So rev-vdW-DF2 missed our pass mark (0.5 eV and 15%). For 3 that burn two precursors' ligands, the mean absolute error was 5.53 eV (8.9% of the mean size) in rev-vdW-DF2, 4.46 (7.1%) in r²SCAN+rVV10, 5.67 (9.1%) in optB88-vdW and 4.88 (7.8%) in RPBE. So rev-vdW-DF2 missed our pass mark (the same).", "Against 15 barriers of small molecules on Ru, Rh, Ir and NiAl, derived from measurements (three are those of functionals that match molecular beams, one of them RPBE), the mean absolute error was 0.41 eV (46% of the mean size) in rev-vdW-DF2, 0.50 (55%) in r²SCAN+rVV10, 0.35 (39%) in optB88-vdW and 0.16 (18%) in RPBE. On average rev-vdW-DF2 put the 7 from the gas 0.56 eV (77%) too low, the 5 splittings on the surface 0.29 eV (31%) too low and the 3 recombinations 0.28 eV (22%) too high. In rev-vdW-DF2, 29 differences between them of over 0.2 eV (0.87 on average) were 58% off, and 86% had the right sign. So rev-vdW-DF2 missed our pass mark (0.2 eV and 25%, with differences under 50% off and 85% right in sign). RPBE met it. Trends between faces are barely tested. No measured case had a halogen, a precursor or a large ligand, or was on Mo or a silicide.", "Against 9 binding energies of H, O and small molecules on Ru, Rh and Ir, derived from measurements, the mean absolute error was 0.33 eV (29% of the mean size) in rev-vdW-DF2, 0.49 (43%) in r²SCAN+rVV10, 0.33 (29%) in optB88-vdW and 0.29 (25%) in RPBE. In rev-vdW-DF2, all of them were too strong. RPBE's error is mostly that of NH₃ and two alkanes, which it binds too weakly or not at all. In rev-vdW-DF2, 7 differences between them of over 0.2 eV (0.61 on average) were 25% off, and 100% had the right sign. So rev-vdW-DF2 missed our pass mark (0.2 eV and 25%, with differences under 50% off and 85% right in sign). Trends between faces are barely tested. No measured case had a halogen, a precursor or a large ligand, or was on Mo or a compound."], "this_network": {"fragments": 17, "steps": {"with a saddle": 22, "with an estimated top": 1, "dropped, since a fragment of theirs falls apart by itself": 1}, "layers": 6}, "how_steps_are_given": "Each functional's list is the reaction energy and the barrier (electronic, in eV), and log10 of the rate constant per second at 200, 300 and 400 °C. All are for the bare face, and count from reactants that lie apart, so crowding changes them. A rate is the constant times each reactant's coverage, and a landing's is for one site at its dose's pressure. The bonds and the prefactor are rev-vdW-DF2's, and the prefactor goes with the electronic barrier at 300 °C. The lists of fastest steps rank only scissions, chosen transfers and desorption, and not additions or most other reverse steps, which may be faster.", "cycle": {"simulation": "rev-vdW-DF2's at 350 °C", "outcome": "self-limited growth", "its last cycle's balance for each Cu atom, to two figures, without traces but with side reactions, which an endless supply of gas can make huge": "0.23 [CuCl]3(g) + 0.075 [CuCl]4(g) + 0.47 NH3(g) → Cu(s) + 0.19 NHNH(g) + HCl(g)", "route": "One closed route along that cycle's net flows, for one unit of Cu. Others run beside it, so its net reaction needn't be the balance.", "net": {"reaction": "1/3 [CuCl]3(g) + 1/2 NH3(g) → Cu(s) + 1/4 NHNH(g) + HCl(g)", "electronic energy, and free energy at 200, 300 and 400 °C with each gas at 1 bar, in eV": {"rev-vdW-DF2": [0.58, 0.28, 0.24, 0.2], "r²SCAN+rVV10": [0.55, 0.26, 0.22, 0.17], "optB88-vdW": [0.62, 0.33, 0.28, 0.24], "RPBE": [0.8, 0.51, 0.47, 0.43]}, "agreement": "The functionals agree on the sign at 300 °C, where they differ by up to 0.25 eV, or 83% of its mean size.", "by_other_methods": {"about": "Enthalpy at 298 K, partly from measurement. The gases and the solid's free atoms are in each method, in Gaussians, with rev-vdW-DF2's vibrations. The atoms condense by their elements' measured enthalpies of sublimation (CRC Handbook, 2000), and a compound forms from its elements in rev-vdW-DF2. It has no spin–orbit coupling, whose lowering of a heavy atom would put deposition further downhill. No rate or simulation uses it. Against the tabulated enthalpies of 12 reductions of gaseous halides and oxides by H₂, the mean absolute error was 0.46 eV (20% of the mean size) in ωB97M-V, 0.55 (23%) in ωB97M(2) and 0.35 (15%) in CCSD(T). So ωB97M-V missed our pass mark (0.5 eV and 15%). On the 26 reactions by which the slabs' methods were checked, the mean absolute error was 0.72 eV (21% of the mean size) in ωB97M-V, 0.85 (25%) in ωB97M(2) and 0.32 (9.4%) in CCSD(T). On the 3 that burn ligands, the mean absolute error was 1.68 eV (2.7% of the mean size) in ωB97M-V, 1.68 (2.7%) in ωB97M(2) and 0.32 (2.1%) in CCSD(T) (on the 1 that gave a value). No scored case had Rh or Ir.", "enthalpy_at_25_°C_eV": {"CCSD(T)": 0.86, "ωB97M-V": 0.72, "ωB97M(2)": 0.89}}}, "doses": [{"dose": "[CuCl]3", "sum": "1/3 [CuCl]3(g) → Cu(s) + Cl*", "steps": [{"step": "[CuCl]3(g) → 3 CuCl*", "times": "1/3", "rev-vdW-DF2": [-1.77, 0.0, 2.9, 3.3, 3.4], "r²SCAN+rVV10": [-2.42, 0.0, 2.6, 3.0, 3.3], "optB88-vdW": [-1.87, 0.0, 2.8, 3.2, 3.4], "RPBE": [-0.22, 0.0, 2.0, 2.0, 2.0]}, {"step": "CuCl* → Cu* + Cl*", "rev-vdW-DF2": [0.05, 0.18, 10.5, 10.8, 11.1], "r²SCAN+rVV10": [0.04, 0.18, 10.4, 10.8, 11.0], "optB88-vdW": [0.07, 0.19, 10.4, 10.8, 11.0], "RPBE": [0.14, 0.25, 9.7, 10.2, 10.5], "bonds_at_the_saddle": "Cu–Cl 3.08 Å", "log10_prefactor": 12.4}, {"step": "Cu* → Cu(s)", "reaction_energy_eV": {"rev-vdW-DF2": -0.81, "r²SCAN+rVV10": -0.97, "optB88-vdW": -0.76, "RPBE": -0.7}}]}, {"dose": "NH3", "sum": "1/2 NH3(g) + Cl* → 1/4 NHNH(g) + HCl(g)", "steps": [{"step": "NH3(g) → NH3*", "times": "1/2", "rev-vdW-DF2": [-0.68, 0.0, 5.3, 5.2, 5.2], "r²SCAN+rVV10": [-0.82, 0.0, 5.3, 5.2, 5.2], "optB88-vdW": [-0.68, 0.0, 5.3, 5.2, 5.2], "RPBE": [-0.22, 0.0, 4.7, 4.6, 4.5]}, {"step": "NH3* + NH* → 2 NH2*", "times": "1/2", "rev-vdW-DF2": [0.13, 0.75, 5.5, 6.6, 7.4], "r²SCAN+rVV10": [0.07, 0.78, 5.3, 6.4, 7.3], "optB88-vdW": [0.12, 0.77, 5.4, 6.5, 7.3], "RPBE": [0.19, 0.79, 5.1, 6.3, 7.1], "bonds_at_the_saddle": "N–H 1.21 Å, N–H 1.40 Å", "log10_prefactor": 13.3}, {"step": "NH2* → NH* + H*", "rev-vdW-DF2": [0.41, 1.43, -0.4, 2.0, 3.6], "r²SCAN+rVV10": [0.29, 1.42, -0.2, 2.1, 3.7], "optB88-vdW": [0.45, 1.49, -1.1, 1.4, 3.1], "RPBE": [0.52, 1.57, -1.9, 0.7, 2.6], "bonds_at_the_saddle": "N–H 1.62 Å", "log10_prefactor": 14.5}, {"step": "Cl* + H* → HCl*", "rev-vdW-DF2": [1.12, 1.33, 0.5, 2.9, 4.6], "r²SCAN+rVV10": [1.51, 1.6, -2.3, 0.6, 2.6], "optB88-vdW": [1.08, 1.33, 0.6, 3.0, 4.6], "RPBE": [0.76, 1.2, 2.0, 4.1, 5.7], "bonds_at_the_saddle": "Cl–H 1.61 Å", "log10_prefactor": 14.7}, {"step": "HCl* → HCl(g)", "rev-vdW-DF2": [0.19, 0.19, 11.7, 11.9, 12.0], "r²SCAN+rVV10": [0.25, 0.25, 11.0, 11.4, 11.6], "optB88-vdW": [0.22, 0.22, 11.3, 11.6, 11.8], "RPBE": [-0.05, 0.0, 13.0, 13.1, 13.1], "log10_prefactor": 13.5}, {"step": "2 NH* → NHNH*", "times": "1/4", "rev-vdW-DF2": [0.92, 1.63, -4.0, -1.0, 1.2], "r²SCAN+rVV10": [1.15, 1.78, -5.6, -2.3, 0.1], "optB88-vdW": [0.95, 1.64, -4.1, -1.0, 1.1], "RPBE": [0.79, 1.65, -4.2, -1.2, 1.0], "bonds_at_the_saddle": "N–N 1.88 Å", "log10_prefactor": 13.4}, {"step": "NHNH* → NHNH(g)", "times": "1/4", "rev-vdW-DF2": [0.96, 0.96, 7.1, 8.8, 9.9], "r²SCAN+rVV10": [1.34, 1.34, 3.1, 5.4, 7.0], "optB88-vdW": [0.91, 0.91, 7.7, 9.2, 10.2], "RPBE": [0.1, 0.1, 13.0, 13.1, 13.1], "log10_prefactor": 17.2}]}]}, "competing_reactions": {"fastest_steps_of_each_reactant_and_ligand": {"CuCl*": [{"step": "CuCl* → Cu* + Cl*", "values": "as above"}, {"step": "CuCl* + H* → Cu* + HCl*", "note": "Its top isn't a converged saddle, but is held where a learned potential's was.", "rev-vdW-DF2": [1.18, 1.18, 1.7, 4.0, 5.6], "r²SCAN+rVV10": [1.54, 1.54, -1.8, 1.1, 3.2], "optB88-vdW": [1.15, 1.16, 2.0, 4.2, 5.8], "RPBE": [0.9, 1.0, 3.7, 5.6, 7.0], "log10_prefactor": 14.4}, {"step": "CuCl* → CuCl(g)", "rev-vdW-DF2": [2.44, 2.44, -9.7, -5.3, -2.2], "r²SCAN+rVV10": [2.93, 2.93, -14.9, -9.6, -5.9], "optB88-vdW": [2.47, 2.47, -9.9, -5.5, -2.4], "RPBE": [1.69, 1.69, -1.7, 1.3, 3.4], "log10_prefactor": 16.2}], "NH3*": [{"step": "NH3* → NH3(g)", "rev-vdW-DF2": [0.68, 0.68, 8.7, 9.7, 10.4], "r²SCAN+rVV10": [0.82, 0.82, 7.1, 8.4, 9.3], "optB88-vdW": [0.68, 0.68, 8.6, 9.6, 10.3], "RPBE": [0.22, 0.22, 13.0, 13.1, 13.1], "log10_prefactor": 15.6}, {"step": "NH3* + N* → NH2* + NH*", "rev-vdW-DF2": [-0.7, 0.43, 8.9, 9.4, 9.7], "r²SCAN+rVV10": [-0.82, 0.46, 8.5, 9.1, 9.5], "optB88-vdW": [-0.7, 0.44, 8.8, 9.3, 9.7], "RPBE": [-0.56, 0.49, 8.2, 8.8, 9.3], "bonds_at_the_saddle": "N–H 1.20 Å, N–H 1.45 Å", "log10_prefactor": 13.2}, {"step": "NH3* + NH* → 2 NH2*", "values": "as above"}, {"step": "NH3* → NH2* + H*", "rev-vdW-DF2": [0.54, 1.65, -2.7, -0.1, 1.8], "r²SCAN+rVV10": [0.36, 1.64, -2.7, 0.0, 1.9], "optB88-vdW": [0.57, 1.69, -3.2, -0.4, 1.5], "RPBE": [0.71, 1.77, -4.1, -1.2, 0.9], "bonds_at_the_saddle": "N–H 1.67 Å", "log10_prefactor": 14.4}]}, "the_precursor_alone": {"about": "One dose and purge of the precursor on the clean face at 400 °C, in rev-vdW-DF2's simulation.", "gases_given_off_less_taken_up_per_nm2": {"[CuCl]3(g)": -1.6, "[CuCl]4(g)": -0.59, "CuCl(g)": -0.21}, "left_on_each_nm2": {"Cl*": 7.4}, "one_of_its_routes": "[CuCl]3(g) → 3 Cu(s) + 3 Cl*", "steps": [{"step": "[CuCl]3(g) → 3 CuCl*", "values": "as above"}, {"step": "CuCl* → Cu* + Cl*", "times": "3", "values": "as above"}, {"step": "Cu* → Cu(s)", "times": "3", "values": "as above"}]}, "by_thermodynamics": {"about": "Each reactant's most favourable overall reaction by itself or with the film, whatever its rate, among the calculated solids and this network's gases, by rev-vdW-DF2's free energy at 300 °C.", "[CuCl]3": {"reaction": "[CuCl]4(g) → 4 CuCl(s)", "electronic energy, and free energy at 200, 300 and 400 °C with each gas at 1 bar, in eV": {"rev-vdW-DF2": [-1.08, -0.29, -0.14, 0.01], "r²SCAN+rVV10": [-1.72, -0.92, -0.77, -0.62], "optB88-vdW": [-1.43, -0.63, -0.48, -0.33], "RPBE": [1.23, 2.03, 2.17, 2.32]}, "agreement": "The functionals disagree on the sign at 300 °C, where they differ by up to 2.94 eV, or 330% of its mean size."}, "NH3": {"reaction": "NH3(g) → 3/2 H2(g) + 1/2 N2(g)", "electronic energy, and free energy at 200, 300 and 400 °C with each gas at 1 bar, in eV": {"rev-vdW-DF2": [0.84, -0.01, -0.12, -0.24], "r²SCAN+rVV10": [0.99, 0.14, 0.03, -0.09], "optB88-vdW": [0.77, -0.08, -0.19, -0.31], "RPBE": [0.8, -0.05, -0.16, -0.28]}, "agreement": "The functionals disagree on the sign at 300 °C, where they differ by up to 0.22 eV, or 176% of its mean size."}}, "decomposition_in_the_gas": {"method": "Single points in Gaussian bases in our DFT code, on PBE0-D3(BJ) structures, for the single steps that a search with the learned potential OrbMol-v2 found likeliest. Saddles have transition-state theory's rates, and bonds that break without one a ceiling, from rejoining at every collision. The rates are for 10 Pa of the vapour in 100 Pa of N2, and are forward ones alone, so less is lost where the products rejoin. Surfaces, chains and routes of several steps aren't counted, and can be far faster. Against 5 measured rates of silanes' and aluminium alkyls' eliminations at high pressure, the rates were off by a mean factor of 18.1 in ωB97M-V, 19.8 in PBE0-D3(BJ) and 86.0 in r²SCAN-D4. As free-energy barriers, in ωB97M-V, 8 differences between them of over 0.2 eV (0.68 on average) were 29% off, and 100% had the right sign. So ωB97M-V missed our pass mark (tenfold, with differences under 50% off and 85% right in sign). No transition metal's rate was checked, nor the slowing at low pressure. These rates aren't in the simulation.", "[CuCl]3": {"fastest_at_400_°C": "CuCl → Cu + Cl", "doubts": ["These are the rates of the route through single CuCl alone, and neither the vapour's rate nor a ceiling on it: at 300 °C it's mostly oligomers, which may decompose far faster by themselves."], "log10 of the calculated channels' forward rate per second at 200, 300 and 400 °C": {"ωB97M-V": [-45.8, -35.2, -27.9], "PBE0-D3(BJ)": [-34.2, -27.0], "r²SCAN-D4": [-48.6, -37.5, -29.8], "ωB97M(2)": [-47.5, -36.6, -29.0]}, "notes_on_the_results": {"doubts": ["The splitting of Cu2Cl2 or Cu3Cl3 or Cu4Cl4 isn't counted as decomposition. In ωB97M-V, under 0.1% of the formula units in 10 Pa are single CuCl at 100 °C, and under 0.1% at 400 °C. The total lacks their reactions with each other, and the oligomers' own channels."]}}, "NH3": {"fastest_at_400_°C": "NH3 → NH2 + H", "log10 of a ceiling on the calculated channels' forward rate per second at 200, 300 and 400 °C": {"ωB97M-V": [-38.2, -29.6, -23.6], "PBE0-D3(BJ)": [-36.8, -28.6, -22.7], "r²SCAN-D4": [-36.3, -28.1, -22.3], "ωB97M(2)": [-38.4, -29.8, -23.8], "CCSD(T)": [-37.9, -29.4, -23.5]}}}}, "simulated_growth": {"about": "Simulated every 25 °C. Growth is the metal's atoms a nm² in the last cycle, and counts from 0.15. It's unlimited, as in chemical vapour deposition, if it's over 30 or if a dose of the precursor by itself still deposits over a quarter as much after 200 to 1,900 s of it, on the shared steps, which lack any traps or routes that this cycle's add. That deposit may then still be changing, by tenfold or more. What one reactant deposits otherwise is named at about that share, and etching is a net loss of the metal. Such rates assume an endless supply of gas. Self-limited growth needn't be saturated, since the cycle may clear the residues that stop a reactant by itself. A window is where growth is self-limited, the metal's share of the deposit is within 9 at.% of the film's, the precursor doesn't go on depositing with its residues, and no foreign solid is named. One is named only if it's favoured at the end of every dose (in unlimited growth, of the precursor's), among the elements and the incomplete set of compounds, nearly all binary, that were calculated. The face also has to hold over one atom a nm² of each of its foreign elements, even if only in whole ligands, so a solid may be favoured within a window too. Of several, the one that gains most for each of its atoms is named, though another may be more stable. All four functionals put every checked deposition from a halide, a carbonyl or RuO4 too far uphill, by about half of its enthalpy's mean size, so a lack of growth, or etching, may be false even where they agree.", "doubt": "For this halide the functionals may err downhill. rev-vdW-DF2's enthalpy of 1/4 [CuCl]4(g) → Cu(s) + 1/2 Cl2(g) at 25 °C is 0.72 eV, 28% under ωB97M-V's 1.00 (which uses the metal's measured sublimation), and optB88-vdW's is near it. So their growth, above all by the precursor alone, may be false or begin too cold. In rev-vdW-DF2 CuCl's dose is over 10,000 times its vapour pressure at 50 °C, so it would probably just condense there. The model doesn't let it, so any growth there may be false. Whether rev-vdW-DF2 has a window rests on which adsorbates are assumed to crowd each other.", "rev-vdW-DF2": {"°C": [100, 150, 200, 250, 300, 350, 400], "Cu in a cycle": [0, 0, 0.011, 0.12, 0.71, 2.4, 6.5], "Cu from the precursor alone": [0, 0, 0, 0, 0, 0, 0.013], "at_250_°C_where_the_cycles_give_no_growth": {"left_on_each_nm2": {"Cl*": 7.1, "NH*": 2.1, "N*": 0.066}, "most_limiting_step": "Cl* + H* → HCl*, in the dose and purge of NH3. Its barrier on the bare face is 1.33 eV. Made ten times faster both ways, it raises the growth a few cycles later from 0.12 to 0.3, the most of 9 tried that pile up no residue. Over the last 20 of 200 more cycles the mean growth is 0.31 with that haste, and 0.12 without."}}, "r²SCAN+rVV10": {"°C": [100, 150, 200, 250, 300, 350, 400], "Cu in a cycle": [0, 0, 0, 0.022, 0.28, 1.1, 2.9], "Cu from the precursor alone": [0, 0, 0, 0, 0, 0, 0], "at_275_°C_where_the_cycles_give_no_growth": {"left_on_each_nm2": {"Cl*": 7.4, "NH*": 4.1, "N*": 0.31}, "most_limiting_step": "Cl* + H* → HCl*, in the dose and purge of NH3. Its barrier on the bare face is 1.60 eV. Made ten times faster both ways, it raises the growth a few cycles later from 0.088 to 0.36, the most of 11 tried that pile up no residue. Over the last 20 of 200 more cycles the mean growth is 0.36 with that haste, and 0.088 without."}}, "optB88-vdW": {"°C": [100, 150, 200, 250, 300, 350, 400], "Cu in a cycle": [0, 0, 0, 0.055, 0.4, 1.5, 4.8], "Cu from the precursor alone": [0, 0, 0, 0, 0, 0, 0], "at_250_°C_where_the_cycles_give_no_growth": {"left_on_each_nm2": {"Cl*": 7.3, "NH*": 1.4}, "most_limiting_step": "NH3* + Cl* → HCl* + NH2*, in the dose and purge of NH3. Its barrier on the bare face is 1.65 eV. Made ten times faster both ways, it raises the growth a few cycles later from 0.055 to 0.11, the most of 7 tried that pile up no residue. Over the last 20 of 200 more cycles the mean growth is 0.11 with that haste, and 0.055 without."}}, "RPBE": {"outcomes": {"50 to 650 °C": "no growth of Cu"}, "°C": [100, 150, 200, 250, 300, 350, 400], "Cu in a cycle": [0, 0, 0, 0, 0, 0, 0], "Cu from the precursor alone": [0, 0, 0, -0.013, 0, 0, 0], "at_400_°C_where_the_cycles_give_no_growth": {"left_on_each_nm2": {}, "most_limiting_step": "NH* → H* + N*, in the dose and purge of NH3. Its barrier on the bare face is 2.13 eV. Made ten times faster both ways, it raises the growth a few cycles later from 0.00059 to 0.001, the most of 13 tried that pile up no residue. Over the last 20 of 200 more cycles the mean growth is 0.0012 with that haste, and 0.00059 without."}}, "rev-vdW-DF2, if every adsorbate crowds every other": {"50 to 450 °C": "no growth of Cu", "475 to 575 °C": "self-limited growth", "600 to 650 °C": "unlimited growth"}, "rev-vdW-DF2, if a metal atom can join or leave the film with one halogen, as at a kink": {"50 to 250 °C": "no growth of Cu", "275 to 575 °C": "self-limited growth", "600 to 650 °C": "unlimited growth"}}, "one_simulated_cycle": {"about": "Cycle 6 of rev-vdW-DF2's simulation at 350 °C, on each nm². Only the largest amounts are given.", "doses": [{"dose": "[CuCl]3", "gases_given_off_less_taken_up": {"[CuCl]3(g)": -0.55, "[CuCl]4(g)": -0.18, "HCl(g)": 0.03, "N2(g)": 0.02, "CuCl(g)": -0.018, "NHNH(g)": 0.015, "NH3(g)": 0.013}, "left_after_its_purge": {"Cl*": 7.3, "N*": 0.24, "NH*": 0.11}}, {"dose": "NH3", "gases_given_off_less_taken_up": {"HCl(g)": 2.4, "NH3(g)": -1.1, "NHNH(g)": 0.44, "N2(g)": 0.073, "H2(g)": 0.011}, "left_after_its_purge": {"Cl*": 4.9, "N*": 0.23, "NH*": 0.2}}]}, "simulated_window_up_to_400_°C": {"rev-vdW-DF2": "275 to 400 °C", "r²SCAN+rVV10": "300 to 400 °C", "optB88-vdW": "275 to 400 °C", "RPBE": "none", "agreement": "The functionals disagree on whether there is one.", "rev-vdW-DF2, if every adsorbate crowds every other": "none", "rev-vdW-DF2, if a metal atom can join or leave the film with one halogen, as at a kink": "275 to 400 °C"}}